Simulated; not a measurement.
{"formula": "Rb3Na2AuSb2", "space_group": "R-3m", "property": "relaxed structure and formation energy", "method": {"name": "r²SCAN+rVV10", "program": "dft"}, "notes": ["A learned potential took the relaxation's first steps, and DFT finished it. No distortion of lower symmetry was looked for, except any that an order of spins or orbitals brings, so the crystal may be unstable against one.", "The values with spin–orbit coupling rest on a further run, with no atom moved. All the others leave it out.", "The hull is built from a list of measured and predicted phases of these elements, in the same method. Most of those were relaxed by a learned potential and then loosely by DFT, which in a few left the potential's cell as it was.", "In our tests the cohesive energies of 22 transition metals missed by 0.4 eV per atom on average, and a compound carries its elements' errors in proportion.", "A label such as Rb1 counts that element's sites, in the structure's order.", "The formation energy is relative to bcc Rb, bcc Na, fcc Au and rhombohedral Sb.", "Our list of phases has no other structure of this formula, so none was compared.", "The gap in r²SCAN+rVV10 is typically 20 to 30% too narrow, by our tests.", "With spin–orbit coupling a gap in r²SCAN+rVV10 is usually too narrow, so it needn't be nearer the real one than the gap without."], "structure": {"cell": {"a": 5.751, "c": 28.078}, "sites": [["Rb", "3a", 0, 0, 0], ["Rb", "6c", 0, 0, 0.1348], ["Na", "6c", 0, 0, 0.2843], ["Au", "3b", 0, 0, 0.5], ["Sb", "6c", 0, 0, 0.405]], "relaxed_in": "r²SCAN+rVV10", "before_relaxation": {"source": "a guess, made by putting other elements into another crystal's structure, and relaxing or resizing it with learned potentials", "space_group": "R-3m", "cell": {"a": 5.784, "c": 28.186}, "sites": [["Rb", "3a", 0, 0, 0], ["Rb", "6c", 0, 0, 0.1345], ["Na", "6c", 0, 0, 0.2852], ["Au", "3b", 0, 0, 0.5], ["Sb", "6c", 0, 0, 0.4051]]}}, "values": {"formation_energy_eV_per_atom": -0.578, "energy_above_hull_meV_per_atom": 0, "cohesive_energy_eV_per_atom": 2.35, "band_gap_eV": 1.27, "gap_is_direct": false, "least_direct_gap_eV": 1.75, "density_g_per_cm3": 4.6, "volume_Å3_per_atom": 33.52, "magnetic_order": "none", "formation_energy_with_spin_orbit_eV_per_atom": -0.575, "band_gap_with_spin_orbit_eV": 1.08, "least_direct_gap_with_spin_orbit_eV": 1.6, "dimensions_of_bonding": 3, "is_polar": false, "nearest_neighbours_Å": {"Au–Sb": 2.67, "Na–Sb": 3.38, "Rb–Au": 3.44, "Rb–Na": 3.59}, "neighbours": {"Rb1": "6 Na at 3.59 Å, 2 Rb at 3.78 Å and 6 Sb at 3.88 Å", "Rb2": "3 Au at 3.44 Å, 3 Sb at 3.76 Å, 4 Rb (3 at 3.77 and 1 at 3.78 Å) and 4 Na (3 at 4.10 and 1 at 4.20 Å)", "Na": "4 Sb (3 at 3.38 and 1 at 3.39 Å) and 7 Rb (3 at 3.59, 3 at 4.10 and 1 at 4.20 Å)", "Au": "2 Sb at 2.67 Å (180° apart) and 6 Rb at 3.44 Å", "Sb": "1 Au at 2.67 Å, 4 Na (3 at 3.38 and 1 at 3.39 Å) and 6 Rb (3 at 3.76 and 3 at 3.88 Å)"}, "lowest_mixture_of_other_formulas": [{"formula": "Na3Sb", "space_group": "P6_3/mmc", "share_of_atoms": 0.333, "formation_energy_eV_per_atom": -0.56, "structure_is_from": "the Materials Project"}, {"formula": "Rb5AuSb2", "space_group": "R-3m", "share_of_atoms": 0.333, "formation_energy_eV_per_atom": -0.568, "structure_is_from": "Alexandria"}, {"formula": "Rb2AuSb", "space_group": "Cmcm", "share_of_atoms": 0.333, "formation_energy_eV_per_atom": -0.575, "structure_is_by_analogy": true}], "energy_above_that_mixture_meV_per_atom": -10}, "notes_on_the_results": {"notes": ["The relaxed crystal is itself among the listed phases, one built by analogy with a form of Rb₃K₂AuSb₂.", "No moments survive from a start with parallel spins.", "The band gap is indirect, from the zone-boundary point k = (0, 0, 1.5) to Γ. The least direct gap lies at Γ. Here k is in the reciprocal axes of the conventional cell."], "on_the_method": {"known_error": "On compounds with a large volume per atom in our tests, it missed measured formation enthalpies by 0.06 eV per atom and volumes by 1.7% on average. Its competing phases and elements may have used any of our builds. Put on one zero, their energies agreed within 0.13 meV per atom in nine of ten, but about one magnetic run in fifty ended in another state."}}, "run_times": {"relaxation_and_ground_state": ["The learned potential PET-MAD, first guess at the structure, which DFT may not use (8 atoms): 10 s on 4 vCPUs (Intel Xeon).", "r²SCAN+rVV10 single point, 3 runs (8 atoms): from 8 s (25 k-points) to 13 s (196 k-points) on 4 vCPUs (Intel Xeon), summing to 33 s.", "r²SCAN+rVV10 relaxation (8 atoms, 32 k-points, 5 steps): 14 s on 4 vCPUs (Intel Xeon).", "r²SCAN+rVV10 single point with band energies, 2 runs (8 atoms, 32 k-points): 10 s (bands at 6 k-points) and 18 s (bands at 39 k-points) on 4 vCPUs (Intel Xeon).", "r²SCAN+rVV10+SOC single point with band energies, 2 runs (8 atoms, 25 k-points): 8 s (with a search for the band edges over many further k-points) and 9 s (bands at 10 k-points) on 16 vCPUs (Intel Xeon).", "Together these used 10 vCPU-minutes."]}}